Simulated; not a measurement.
{"title": "F* + H* → HF(g), at an adatom and the nearest rest atom (Ge–F and Ge–H) on Ge(111)-2×2 with adatoms", "sort": "recombinative desorption", "process": "epitaxy on Ge from the vapour, or its doping, pretreatment or contamination", "equation": "F* + H* → HF(g)", "surface": "Ge(111)-2×2 with adatoms: one adatom over a second-layer atom (the T4 site) and one rest atom in each 2×2 unit, as a model of the clean face's larger reconstruction. It is clean but for the reacting site. The site is an adatom and the nearest rest atom (Ge and Ge), of which the first bears F and the second H. In the equation, * marks a group on the surface.", "series": [{"series": "recombinative desorption, as the reaction changes (crystal: Ge; face: (111)-2×2 with adatoms; cover of the other sites: none; site: an adatom and the nearest rest atom)", "what_changes": "the reaction", "here": "F* + H* → HF(g), at an adatom and the nearest rest atom (Ge–F and Ge–H)"}, {"series": "recombinative desorption, as the crystal changes (reaction: F* + H* → HF(g); face: (111)-2×2 with adatoms; cover of the other sites: none; site: an adatom and the nearest rest atom)", "what_changes": "the crystal", "here": "Ge, at an adatom and the nearest rest atom (Ge–F and Ge–H)"}, {"series": "recombinative desorption, as the face changes (reaction: F* + H* → HF(g); crystal: Ge; cover of the other sites: none)", "what_changes": "the face", "here": "(111)-2×2 with adatoms, at an adatom and the nearest rest atom (Ge–F and Ge–H)"}, {"series": "recombinative desorption, as the site's atoms change (reaction: F* + H* → HF(g); crystal: Ge; face: (111)-2×2 with adatoms; cover of the other sites: none; site: an adatom and the nearest rest atom)", "what_changes": "the site's atoms", "here": "at an adatom and the nearest rest atom (Ge–F and Ge–H)"}], "method": {"slab": "The slab has 8 atomic layers, and was built at the bulk's r²SCAN+rVV10 lattice constants. Its lowest two layers are held, as is the underside's ending of H. The top's reconstruction and cover were chosen, and weren't tested against others. For this record DFT relaxed all but the 36 held atoms of the slab's 113 (Ge₉₉H₁₃F), in a periodic cell of 13.86 by 13.86 Å at 60° (1.66 nm²) that is 27.5 Å high.", "dft": "Plane-wave PAW DFT in our DFT code, with a cutoff of 570 eV (around which the plane waves fade out), a 2×2 mesh of k-points shifted from Γ by 0.5 and 0.5 of a step, Gaussian smearing of 0.02 eV and a dipole correction. Each gas is one molecule in a box, at the same cutoff. Structures were converged on r²SCAN+rVV10's own forces, to 0.03 eV/Å unless a doubt says otherwise, by our optimiser, in which a learned potential only chooses the next point. Each energy is then a single point with a search for lower electronic states, magnetic ones included. The values in HSE06-D3(BJ), rev-vdW-DF2 and RPBE are such single points on r²SCAN+rVV10's structures, and not those methods' own minima or saddles. RPBE has no dispersion term, so can put a state that dispersion binds, as it does a large adsorbed molecule, far too high.", "search": "Paths were searched with the potential PET-MAD (PET-MAD-S 1.6, learned from r²SCAN without spin), with D3(BJ) added. From 2 choices of reacting atoms it relaxed 95 poses with the bonds half made, tried to climb from 4 of them to saddles, and drove the bonds from 10 other starts, and found 6 paths, repeats included. One of the lowest paths was then tried in DFT. Each saddle has a negative curvature in DFT, and was followed down on both sides. A lower path, or another reaction altogether, may exist.", "zero_point_terms": "They are harmonic, from the vibrations of 13 atoms at and around the reacting bonds, with all the others held. Each is for r²SCAN+rVV10's own states, and needn't suit a method whose value is between others."}, "known_errors": ["This sort of step missed our check against measurements. Against 6 measured barriers to the desorption of H₂ from Si, Ge and diamond, and of HCl and HBr from Ge, with zero-point terms added and the lowest of our mechanisms for each, r²SCAN+rVV10 was off by 0.33 eV on average (15% of their mean size), and too high in 4. On the same structures the error was 0.34 eV (15%) in HSE06-D3(BJ), 0.43 eV (19%) in rev-vdW-DF2, 0.49 eV (21%) in RPBE. Of 8 differences over 0.3 eV between those cases, r²SCAN+rVV10 had the right sign in 8, and was off by 0.63 eV (39%) on average. Most of the references rest on desorption peaks with an assumed prefactor, and are uncertain by about 15%. The largest misses, on diamond, are each for one mechanism. ", "In 94 random steps of this kind, a second search with two to four times the tries found a path more than 0.1 eV lower, or one with no barrier, in 6, where barriers averaged 1.0 eV. Six slower ones hadn't ended, and neither search can find a mechanism that wasn't among its routes.", "On our structures, mostly of non-metals, VASP's single points repeated 133 of r²SCAN+rVV10's barriers to 0.008 eV on average (1% of their mean size), and 159 reaction energies to 0.012 eV (1%). A finer k-mesh moved such values by under 0.01 eV on average (under 1%), and by 0.17 eV at most.", "Energies are electronic ones, extrapolated to no smearing, with no zero-point, thermal or entropy terms and no spin–orbit coupling. They hold for this slab and coverage, and the slab's size wasn't varied for this case."], "reacting_bonds": {"site_and_mechanism": "the two groups join and leave", "bonds_to_form": ["F112–H113"], "bonds_to_break": ["Ge3–H113"], "bonds_free_to_break_or_stay": ["Ge110–F112", "Ge110–Ge4"]}, "outcome": "One saddle was found on the path.", "values": [{"quantity": "barrier", "definition": "The energy of the saddle less that of the surface before the step.", "eV": {"r²SCAN+rVV10": 1.36, "HSE06-D3(BJ)": 1.46, "rev-vdW-DF2": 1.11, "RPBE": 1.29}, "agreement": "The slab's 3 methods with dispersion span 0.35 eV, or 26% of r²SCAN+rVV10's value.", "zero_point_term_to_add_eV": {"r²SCAN+rVV10": -0.09}}, {"quantity": "reverse barrier", "definition": "The energy of the saddle less that of the path's end.", "eV": {"r²SCAN+rVV10": 0.48, "HSE06-D3(BJ)": 0.66, "rev-vdW-DF2": 0.5, "RPBE": 0.67}, "agreement": "The slab's 3 methods with dispersion span 0.18 eV, or 38% of r²SCAN+rVV10's value.", "zero_point_term_to_add_eV": {"r²SCAN+rVV10": -0.12}}, {"quantity": "reaction energy", "definition": "The energy of the products apart less that of the surface before the step. It's negative where the step releases energy. The surface after is the lowest of 2 relaxed forms.", "eV": {"r²SCAN+rVV10": 1.2, "HSE06-D3(BJ)": 1.12, "rev-vdW-DF2": 0.87, "RPBE": 0.74}, "agreement": "The slab's 3 methods with dispersion agree on the sign, and span 0.33 eV, or 27% of r²SCAN+rVV10's value. RPBE, without dispersion, has the same sign as r²SCAN+rVV10.", "zero_point_term_to_add_eV": {"r²SCAN+rVV10": -0.01}}, {"quantity": "reaction energy before anything leaves", "definition": "The energy of the path's end less that of the surface before the step.", "eV": {"r²SCAN+rVV10": 0.88, "HSE06-D3(BJ)": 0.8, "rev-vdW-DF2": 0.61, "RPBE": 0.62}, "agreement": "The slab's 3 methods with dispersion agree on the sign, and span 0.27 eV, or 31% of r²SCAN+rVV10's value. RPBE, without dispersion, has the same sign as r²SCAN+rVV10.", "zero_point_term_to_add_eV": {"r²SCAN+rVV10": 0.03}}, {"quantity": "desorption energy of what leaves", "definition": "The energy of the products apart less that of the path's end. It includes the surface's relaxation afterwards, and no barrier to it was searched for.", "eV": {"r²SCAN+rVV10": 0.32, "HSE06-D3(BJ)": 0.32, "rev-vdW-DF2": 0.26, "RPBE": 0.13}, "agreement": "The slab's 3 methods with dispersion agree on the sign, and span 0.06 eV, or 19% of r²SCAN+rVV10's value. RPBE, without dispersion, has the same sign as r²SCAN+rVV10.", "zero_point_term_to_add_eV": {"r²SCAN+rVV10": -0.04}}], "rate_constants": {"about": "log₁₀ of rates in s⁻¹ over one saddle at one site, by harmonic transition-state theory. Each takes its method's energies, and r²SCAN+rVV10's quantum vibrations of the atoms that the zero-point terms cover, with those under 50 cm⁻¹ raised to that. The spread is that of the methods with dispersion. It isn't the whole error, since tunnelling, other paths, anharmonic motion and the other atoms' entropy are left out. None is given where a barrier is too low for the theory, or from a molecule that the method binds by under 3kT. They haven't been checked against measurements, and aren't rates of growth or etching.", "tables": [{"of": "From the surface before the step over the saddle.", "rates": [{"celsius": 300, "log10_per_second": {"r²SCAN+rVV10": 1.8, "HSE06-D3(BJ)": 0.9, "rev-vdW-DF2": 4.0, "RPBE": 2.5}, "spread_in_decades": 3.1}, {"celsius": 400, "log10_per_second": {"r²SCAN+rVV10": 3.5, "HSE06-D3(BJ)": 2.8, "rev-vdW-DF2": 5.4, "RPBE": 4.1}, "spread_in_decades": 2.6}, {"celsius": 500, "log10_per_second": {"r²SCAN+rVV10": 4.8, "HSE06-D3(BJ)": 4.1, "rev-vdW-DF2": 6.4, "RPBE": 5.3}, "spread_in_decades": 2.3}]}, {"of": "Backwards from the path's end over the saddle. The molecule can desorb instead, so this doesn't rank gases by how readily they react.", "rates": [{"celsius": 300, "log10_per_second": {"r²SCAN+rVV10": 8.5, "HSE06-D3(BJ)": 6.9, "rev-vdW-DF2": 8.3, "RPBE": null}, "spread_in_decades": 1.6}, {"celsius": 400, "log10_per_second": {"r²SCAN+rVV10": 9.0, "HSE06-D3(BJ)": 7.6, "rev-vdW-DF2": 8.8, "RPBE": null}, "spread_in_decades": 1.4}, {"celsius": 500, "log10_per_second": {"r²SCAN+rVV10": 9.3, "HSE06-D3(BJ)": 8.1, "rev-vdW-DF2": 9.2, "RPBE": null}, "spread_in_decades": 1.2}]}]}, "states": {"about": "All of these are r²SCAN+rVV10's, unless a key names another method. An atom's number is its place in the cell, and a bonded neighbour is any atom within about 1.3 times the sum of the covalent radii, which at a saddle can be a mere contact. Energies count from the surface before the step, with any arriving gas far away. An imaginary wavenumber is from DFT's curvature along a direction that the optimiser's model gave, so its size is a lower limit. Stiff vibrations are the harmonic ones above 1300 cm⁻¹, of the atoms around the reacting bonds alone. Bader's charges are left out where their basins were doubtful, and on a slab with covalent bonds between like atoms, where their signs can mislead. Löwdin's are on another scale, and are too positive by the electrons that their orbitals miss, as their mean shows. A slab's gap and edges are those of the whole thin slab at its k-points, surface states and underside included, so they aren't the material's own. Those points omit Γ, so they can overstate even the slab's gap, and serve only to compare states. Where a molecule has no bound empty level, its LUMO is a state of its box. The dipole is the whole cell's, and is positive where its positive end is on top.", "in_order": [{"state": "the surface before the step", "is": "a minimum", "energy_eV": 0.0, "lengths_Å": {"F112–H113": 4.92, "Ge3–H113": 1.54, "Ge110–F112": 1.76, "Ge110–Ge4": 2.63}, "stiff_vibrations_per_cm": [2053], "bonded_neighbours_Å": {"Ge3": "H113 1.54, Ge15 2.43, Ge14 2.43, Ge17 2.43", "Ge4": "Ge16 2.47, Ge13 2.51, Ge18 2.51, Ge110 2.63", "Ge110": "F112 1.76, Ge2 2.62, Ge6 2.62, Ge4 2.63, Ge16 2.85", "F112": "Ge110 1.76", "H113": "Ge3 1.54"}, "loewdin_charges_e": {"Ge3": 0.1, "Ge4": -0.01, "Ge110": 0.59, "F112": -0.47, "H113": -0.01, "mean of all atoms": 0.03}, "gap_eV": {"r²SCAN+rVV10": 0.54, "HSE06-D3(BJ)": 0.81}, "band_edges_from_the_vacuum_eV": {"r²SCAN+rVV10": {"highest_filled": -5.12, "lowest_empty": -4.59}, "HSE06-D3(BJ)": {"highest_filled": -5.22, "lowest_empty": -4.42}}, "dipole_e_Å": -0.52}, {"state": "the path's start", "is": "a minimum", "energy_eV": 0.0, "lengths_Å": {"F112–H113": 4.95, "Ge3–H113": 1.54, "Ge110–F112": 1.76, "Ge110–Ge4": 2.63}}, {"state": "the saddle", "is": "a saddle", "energy_eV": 1.36, "lengths_Å": {"F112–H113": 1.21, "Ge3–H113": 1.78, "Ge110–F112": 2.09, "Ge110–Ge4": 3.23}, "angles_deg": {"Ge3–H113–F112": 157, "Ge110–F112–H113": 123}, "imaginary_wavenumber_per_cm": 871, "bonded_neighbours_Å": {"Ge3": "H113 1.78, Ge14 2.44, Ge17 2.44, Ge15 2.45", "Ge4": "Ge16 2.44, Ge13 2.50, Ge18 2.50", "Ge110": "F112 2.09, Ge2 2.58, Ge6 2.58, Ge16 2.81", "F112": "H113 1.21, Ge110 2.09", "H113": "F112 1.21, Ge3 1.78"}, "loewdin_charges_e": {"Ge3": -0.08, "Ge4": -0.04, "Ge110": 0.36, "F112": -0.44, "H113": 0.25, "mean of all atoms": 0.03}, "gap_eV": {"r²SCAN+rVV10": 0.53, "HSE06-D3(BJ)": 0.78}, "dipole_e_Å": -0.39}, {"state": "the path's end", "is": "a minimum", "energy_eV": 0.88, "lengths_Å": {"F112–H113": 0.95, "Ge3–H113": 2.32, "Ge110–F112": 3.21, "Ge110–Ge4": 2.66}, "stiff_vibrations_per_cm": [3495], "bonded_neighbours_Å": {"Ge3": "Ge15 2.46, Ge14 2.47, Ge17 2.47", "Ge4": "Ge16 2.49, Ge13 2.50, Ge18 2.50, Ge110 2.66", "Ge110": "Ge16 2.61, Ge2 2.61, Ge6 2.62, Ge4 2.66", "F112": "H113 0.95", "H113": "F112 0.95"}, "loewdin_charges_e": {"Ge3": -0.15, "Ge4": 0.02, "Ge110": 0.18, "F112": -0.47, "H113": 0.45, "mean of all atoms": 0.03}, "gap_eV": {"r²SCAN+rVV10": 0.6, "HSE06-D3(BJ)": 0.87}, "dipole_e_Å": -0.52}, {"state": "the surface after the step", "is": "a minimum", "lengths_Å": {"Ge110–Ge4": 2.63}, "bonded_neighbours_Å": {"Ge3": "Ge14 2.48, Ge15 2.48, Ge17 2.48", "Ge4": "Ge16 2.49, Ge13 2.50, Ge18 2.50, Ge110 2.63", "Ge110": "Ge16 2.59, Ge2 2.63, Ge4 2.63, Ge6 2.63"}, "loewdin_charges_e": {"Ge3": -0.09, "Ge4": 0.03, "Ge110": 0.11, "mean of all atoms": 0.03}, "gap_eV": {"r²SCAN+rVV10": 0.6, "HSE06-D3(BJ)": 0.87}, "band_edges_from_the_vacuum_eV": {"r²SCAN+rVV10": {"highest_filled": -4.81, "lowest_empty": -4.21}, "HSE06-D3(BJ)": {"highest_filled": -4.88, "lowest_empty": -4.01}}, "dipole_e_Å": -0.27}, {"state": "the leaving gas", "is": "a molecule of HF", "lengths_Å": {"F112–H113": 0.92}, "stiff_vibrations_per_cm": [4093], "bonded_neighbours_Å": {"F112": "H113 0.92", "H113": "F112 0.92"}, "loewdin_charges_e": {"F112": -0.46, "H113": 0.53, "mean of all atoms": 0.04}, "homo_lumo_gap_eV": {"r²SCAN+rVV10": 9.74, "HSE06-D3(BJ)": 10.74}}]}, "structures": {"about": "Positions in Å of the reacting groups and the atoms that hold them, with the vacuum along +z. The slab is periodic in its plane, so two bonded atoms may be printed a cell apart. The minima and saddles are r²SCAN+rVV10's.", "the path's start": "Ge2 9.37 0.17 18.13; Ge3 5.77 2.00 18.21; Ge4 12.51 2.00 18.10; Ge6 9.37 3.84 18.13; Ge13 13.73 -0.12 17.53; Ge14 6.95 0.01 17.47; Ge15 3.47 2.01 17.44; Ge16 10.39 2.01 16.83; Ge17 6.95 3.99 17.47; Ge18 13.73 4.12 17.53; Ge110 10.41 2.01 19.68; F112 10.41 2.00 21.44; H113 5.75 2.00 19.74", "the saddle": "Ge2 9.26 0.10 18.02; Ge3 5.83 2.00 18.44; Ge4 12.61 2.00 18.18; Ge6 9.26 3.91 18.02; Ge13 13.76 -0.11 17.52; Ge14 6.87 0.07 17.38; Ge15 3.56 2.01 17.54; Ge16 10.48 2.01 16.98; Ge17 6.87 3.94 17.38; Ge18 13.77 4.12 17.52; Ge110 9.76 2.01 19.69; F112 7.86 2.01 20.57; H113 6.84 2.00 19.92", "the path's end": "Ge2 9.29 0.10 18.03; Ge3 5.76 2.00 18.67; Ge4 12.59 2.01 18.04; Ge6 9.29 3.91 18.04; Ge13 13.76 -0.14 17.51; Ge14 6.85 0.13 17.49; Ge15 3.59 2.01 17.50; Ge16 10.40 2.02 16.87; Ge17 6.85 3.88 17.48; Ge18 13.76 4.15 17.51; Ge110 10.35 2.00 19.48; F112 7.68 2.02 21.26; H113 6.95 2.01 20.66"}, "run_times": ["relaxations with the learned potential PET-MAD and D3(BJ) (113 atoms): 43 s on 8 vCPUs (AMD EPYC).", "search for the step's paths with the learned potential PET-MAD and D3(BJ) (113 atoms): 620 s on 16 vCPUs (AMD EPYC).", "r²SCAN+rVV10 relaxation in our DFT code, with the learned potential PET-MAD choosing the steps, 3 runs (111 to 113 atoms): 180 to 268 s each on 16 vCPUs (AMD EPYC, Intel Xeon).", "r²SCAN+rVV10 single point in our DFT code, with a search for lower electronic states, 4 runs (111 to 113 atoms): 815 to 886 s each on 16 vCPUs (AMD EPYC, AMD EPYC 9755, Intel Xeon).", "r²SCAN+rVV10 search for saddles and their ends in our DFT code, with the learned potential PET-MAD choosing the steps (113 atoms): 1,543 s on 32 vCPUs (AMD EPYC).", "r²SCAN+rVV10 single point in our DFT code, with a search for lower electronic states, 3 runs (113 atoms): 300 to 403 s each on 32 vCPUs (AMD EPYC, Intel Xeon).", "r²SCAN+rVV10 relaxation of a molecule in our DFT code, with the learned potential PET-MAD choosing the steps (2 atoms): 15 s on 8 vCPUs (AMD EPYC).", "r²SCAN+rVV10 single point of a molecule in our DFT code, with a search for lower electronic states (2 atoms): 26 s on 8 vCPUs (Intel Xeon).", "rev-vdW-DF2 single point of a molecule in our DFT code, with a search for lower electronic states (2 atoms): 16 s on 8 vCPUs (Intel Xeon).", "RPBE single point of a molecule in our DFT code, with a search for lower electronic states (2 atoms): 9 s on 8 vCPUs (Intel Xeon).", "HSE06-D3(BJ) single point of a molecule in our DFT code, with a search for lower electronic states (2 atoms): 41 s on 8 vCPUs (Intel Xeon).", "rev-vdW-DF2 single point in our DFT code, with a search for lower electronic states (113 atoms): 832 s on 16 vCPUs (Intel Xeon).", "RPBE single point in our DFT code, with a search for lower electronic states (113 atoms): 774 s on 16 vCPUs (Intel Xeon).", "HSE06-D3(BJ) single point in our DFT code, with a search for lower electronic states (113 atoms): 44 s on one H100.", "rev-vdW-DF2 single points on 3 structures in our DFT code, with a search for lower electronic states (113 atoms): 2,150 s on 16 vCPUs (Intel Xeon).", "RPBE single points on 3 structures in our DFT code, with a search for lower electronic states (113 atoms): 2,769 s on 16 vCPUs (Intel Xeon Platinum 8488C).", "HSE06-D3(BJ) single points on 3 structures in our DFT code, with a search for lower electronic states (113 atoms): 133 s on one H100.", "r²SCAN+rVV10 force constants by finite differences in our DFT code, 4 runs (111 to 113 atoms): 2,866 to 3,567 s each on 16 vCPUs (Intel Xeon).", "r²SCAN+rVV10 force constants by finite differences in our DFT code (2 atoms): 83 s on 8 vCPUs (Intel Xeon)."]}